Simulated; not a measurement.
{"formula": "CsBH4", "space_group": "P4_2/nmc", "property": "spin–orbit splittings at the band edges", "method": {"name": "r²SCAN with spin–orbit coupling", "program": "dft", "known_error": "In our tests on 11 semiconductors with no atom heavier than tellurium, r²SCAN's split-off energies were typically 5% under the measured ones (in Carrier and Wei, arXiv:cond-mat/0403409), while its gaps are usually too narrow, and its spin splittings have had only one test against measurement (Sakano et al., arXiv:1205.3005)."}, "notes": ["The bands, and so the gap, were made self-consistent with spin–orbit coupling, with no atom moved.", "The crystal has an inversion, which with time reversal keeps every level twofold, so no band's spins are split.", "The remaining notes are on the crystal's structure and ground state.", "The gap in r²SCAN is typically 20 to 30% too narrow, by our tests."], "structure": {"origin_choice": 2, "cell": {"a": 5.187, "c": 7.329}, "sites": [["Cs", "2a", 0.75, 0.25, 0.75], ["B", "2b", 0.75, 0.25, 0.25], ["H", "8g", 0.25, 0.5569, 0.6534]], "relaxed_in": "r²SCAN", "starting_structure": "a calculated one from the Open Quantum Materials Database"}, "values": {"r²SCAN_gap_without_the_coupling_eV": 6.1, "r²SCAN_gap_with_the_coupling_eV": 6.09, "valence_top_at": "Γ", "conduction_bottom_at": "M", "valence_spin_splitting_meV": 0, "valence_spin_splitting_coefficient_α_eV_Å": 0, "conduction_spin_splitting_meV": 0, "conduction_spin_splitting_coefficient_α_eV_Å": 0}, "ground_state": {"method": "r²SCAN", "program": "dft", "energy_above_hull_meV_per_atom": 0, "magnetic_order": "none"}, "notes_on_the_results": {"notes": ["Without the coupling, neither edge is a threefold level that lies clear of the other bands, so no split-off energy is given."]}, "run_times": {"this_property": ["r²SCAN+SOC single point with band energies (12 atoms, 54 k-points, with a search for the band edges over many further k-points): 5 s on 16 vCPUs (Intel Xeon)."]}}